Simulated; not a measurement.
{"formula": "La4Pd12Au", "space_group": "Im-3m", "property": "Bader charges", "method": {"name": "r²SCAN, with Bader's analysis of the density", "program": "our DFT code", "known_error": "In our tests on over 100 crystals, our DFT code's and VASP's mean charges of an element differed by 0.01 e in the median, and by about 0.3 e at most, in perchlorates, where our DFT code's match a calculation with all the electrons."}, "notes": ["A Bader charge is not an oxidation state: in a salt it's usually smaller, and in an alloy it also counts how the atoms share the space.", "Our own script averages the atoms' charges, and gives any maximum of the density on a bond between two like atoms of a non-metal or metalloid to those atoms.", "Electrons between the atoms, as in an electride, count as an atom's unless the density has a maximum there.", "The values leave out spin–orbit coupling."], "values": {"mean_charges_e": {"La": 1.57, "Pd": -0.48, "Au": -0.57}, "mean_basin_volumes_Å3": {"La": 19.6, "Pd": 18.8, "Au": 21.0}}, "structure": {"cell": {"a": 8.662}, "sites": [["La", "8c", 0.25, 0.25, 0.25], ["Pd", "12d", 0.25, 0, 0.5], ["Pd", "12e", 0.3048, 0, 0], ["Au", "2a", 0, 0, 0]], "relaxed_in": "r²SCAN", "starting_structure": "a calculated one from the Alexandria database"}, "ground_state": {"method": "r²SCAN", "program": "our DFT code", "energy_above_hull_meV_per_atom": 0, "magnetic_order": "none"}, "run_times": {"this_property": ["Our DFT code, r²SCAN single point with Bader charges (17 atoms, 7×7×7 k-mesh): 30 s on 4 vCPUs (AMD EPYC)."]}}